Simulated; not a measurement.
{"material": "amorphous SiO₂/largely crystalline HfO₂ with an oxide layer of 50% Bi and 50% Sc, at 3.6×10¹⁴ cations/cm²", "family": "thinner and thicker dipole layers between amorphous silica and largely crystalline hafnia", "design": {"dopant": "Sc", "codopant": "Bi", "share": 50, "cations": 4}, "added_cations_1e14_per_cm2": {"Bi": 1.81, "Sc": 1.81}, "method": "Learned potentials made this structure. NEP89 quenched the two films, and PET-MAD relaxed them, and then, with every mass set to 25 u, melted the middle of the stack at 5000 K, held it at 3200 K for 4.5 ps, cooled it to 1400 K in 9 ps and then to 100 K, and relaxed it. r²SCAN at 500 eV (PAW, Γ point, dipole correction) then relaxed it for up to 12 steps, towards 0.12 eV/Å. Atoms tagged 0 stayed where the potentials put them, and those tagged 2 moved as one body. The undoped stacks' and crystalline oxides' values were calculated beforehand in the DFT code, with the same PAW files. A threshold shift is the vacuum step of a blank, which is the same stack with a layer of HfO₂, less this stack's. The blank's layer has as many cations as this one. What HSE06 adds to the blank is taken from a blank with eight. No cell was tested for whether bonds still join the silica to the hafnia.", "check_against_measurements": "At this dose the method failed its check. With La, Al and Y, mean shifts from the blank were 0.165 V off, where predicting no shift gives 0.166, though the three came out in the measured order. From the stack with no layer, which wasn't the check's zero, they were 0.05 V off. The measured values were interpolated or scaled from other doses, and the other elements and quantities are unchecked at this one. No measured shift was compared for Bi. Measured with Sc alone, in other stacks: −0.05 V for a whole film of its oxide, with fixed charge taken out (Adachi et al., ECS Transactions 11(4), 157, 2007).", "limits": "There is no silicon channel, gate metal or fixed charge, and the layer was put at the interface by hand. The potentials have no explicit long-range electrostatics. PET-MAD's energies favour large dipoles more than r²SCAN's do, so it probably exaggerates differences between layers. The slab's free faces can set its gap. The melt's height is fixed by an assumed volume for each oxide, which the added thickness mostly repeats.", "note": "This is one small glass. Its step scatters from glass to glass by 0.6 to 1.2 V, depending on the layer, so only the mean of many is a prediction. A state's shares are as the DFT code divides it among the atoms, and another division would give other shares.", "zero_of_the_shifts": "The blank only adds HfO₂ to HfO₂, which should shift nothing, yet its vacuum step lies 0.21 ± 0.05 V from that of the stack with no layer, for an unknown cause. So the zero of these shifts is unsure by about that much, and those from the blank were mostly more negative than the measured ones.", "threshold_shift_of_all_cells_V": {"mean": -0.332, "standard_error": 0.062, "cells": 126, "mean_from_the_stack_with_no_layer": -0.119}, "r2SCAN": {"vacuum_step_hafnia_less_silica_eV": -1.92, "slab_gap_eV": 4.007, "highest_filled_state_shares": {"O": 0.85, "Si": 0.02, "Hf": 0.01, "Sc": 0.01, "Bi": 0.1}, "lowest_empty_state_shares": {"O": 0.42, "Si": 0.01, "Hf": 0.11, "Sc": 0.09, "Bi": 0.36}, "threshold_shift_V": 0.26, "largest_force_left_eV_per_angstrom": 0.133, "dopants": {"Bi": {"effective_coordination_number": 3.52, "oxygen_bond_angstrom": 2.185, "share_of_its_oxygens_on_Si": 0.71, "share_of_its_oxygens_on_Hf": 0.29}, "Sc": {"effective_coordination_number": 4.98, "oxygen_bond_angstrom": 2.117, "share_of_its_oxygens_on_Si": 0.5, "share_of_its_oxygens_on_Hf": 0.6}}, "Si_O_Si_bridges": 40, "oxygens_on_one_Si": 16, "O_O_bonds": 0}, "structure_from_the_learned_potentials": {"cell_angstrom": [10.5, 10.5, 28.0], "elements": "O Si O O O O Si O O O Si O O O Si O O Si O Si O Si O O O Si O Si Si O Si Si O O O O Si O O O O O Si O O O O O Si Si Si Si O O O O O O O O Si O O Si Si Si O O Si O Si O O Hf O Hf Hf Hf Hf O Hf O Hf Hf O O Hf O Hf O Hf O Hf O O Hf O O O Hf O Hf O O O O O O O O O O Hf O O O O O O O O O O O Hf Hf Hf O Hf O O Hf O O O O Hf O Hf O Hf O O O Sc Bi Sc O O O O O Bi O", "tags": "0101000010011010010001010111010000100011110111101101010110111110100100111122112212211212121122221111122122211221212221111222122111121211122221211111111111", "positions_angstrom": [[2.121, 7.28, 5.271], [5.999, 8.572, 9.992], [10.264, 1.556, 8.006], [6.655, 0.302, 14.342], [2.691, 8.242, 7.76], [8.355, 8.876, 6.825], [4.831, 10.38, 6.155], [0.05, 10.174, 6.045], [5.432, 0.938, 12.1], [6.27, 8.581, 8.393], [0.687, 0.964, 6.782], [9.596, 10.093, 14.097], [1.321, 2.151, 9.926], [10.127, 7.461, 5.642], [8.124, 6.008, 18.029], [0.096, 8.623, 8.058], [5.405, 4.219, 6.421], [5.904, 5.463, 10.114], [1.073, 3.748, 7.611], [0.381, 2.865, 8.765], [3.674, 9.359, 5.576], [8.971, 4.752, 10.49], [3.021, 3.514, 5.748], [8.146, 0.665, 12.198], [0.8, 4.905, 5.287], [4.732, 4.733, 12.775], [5.066, 4.559, 11.179], [6.803, 1.152, 12.973], [0.868, 6.426, 5.855], [7.428, 4.94, 10.006], [1.425, 3.586, 6.035], [3.498, 0.993, 8.377], [4.831, 1.484, 5.68], [4.603, 10.494, 7.747], [8.94, 3.739, 11.749], [6.742, 6.724, 6.664], [9.913, 8.779, 6.596], [4.023, 2.496, 7.979], [3.836, 1.139, 9.913], [1.636, 8.544, 13.451], [9.638, 2.607, 14.012], [9.486, 6.241, 10.912], [6.857, 8.356, 6.907], [5.896, 5.703, 13.323], [0.63, 5.078, 13.076], [9.83, 3.922, 9.406], [5.861, 7.026, 10.587], [1.055, 6.288, 7.473], [1.969, 4.172, 13.251], [10.084, 5.819, 14.1], [1.317, 7.613, 8.363], [9.584, 10.471, 12.49], [0.813, 2.128, 5.632], [0.25, 0.966, 12.019], [2.126, 0.716, 7.525], [1.978, 3.441, 14.724], [7.321, 9.113, 10.692], [6.137, 9.443, 5.911], [8.614, 4.992, 14.028], [1.444, 7.464, 9.973], [4.232, 0.29, 11.203], [2.008, 2.995, 12.177], [3.166, 5.249, 12.931], [5.452, 5.758, 7.034], [8.536, 3.496, 13.267], [3.242, 7.932, 6.243], [4.287, 6.706, 6.427], [4.686, 9.334, 10.638], [4.372, 2.923, 6.436], [5.309, 5.519, 8.641], [1.609, 1.615, 11.457], [9.772, 9.062, 11.673], [4.439, 4.728, 19.117], [6.637, 6.288, 15.074], [2.581, 3.386, 20.708], [4.332, 4.8, 21.194], [3.931, 3.103, 15.571], [9.544, 2.383, 18.383], [4.331, 10.047, 21.207], [6.086, 5.912, 20.914], [0.916, 9.254, 15.105], [9.58, 3.382, 20.712], [0.831, 4.797, 21.194], [2.724, 8.699, 18.444], [2.227, 6.745, 17.793], [2.581, 0.66, 20.911], [9.475, 8.634, 18.508], [4.33, 8.673, 22.679], [0.21, 2.12, 15.526], [7.827, 3.425, 22.667], [5.935, 3.242, 18.557], [9.718, 8.906, 16.522], [9.582, 2.131, 22.296], [2.581, 8.634, 20.724], [4.328, 3.428, 22.665], [0.832, 10.046, 21.207], [4.284, 2.16, 18.44], [9.854, 7.254, 13.461], [0.986, 1.724, 18.581], [0.768, 5.392, 17.363], [2.589, 9.138, 16.479], [7.833, 4.798, 21.197], [0.831, 6.232, 22.725], [7.93, 9.844, 19.048], [4.332, 0.989, 22.724], [6.078, 3.388, 20.71], [6.079, 8.635, 20.724], [0.974, 4.459, 19.129], [7.68, 4.809, 19.009], [0.832, 0.988, 22.726], [0.834, 3.426, 22.665], [2.755, 0.483, 11.904], [2.582, 7.379, 22.303], [5.318, 4.107, 16.706], [7.837, 6.232, 22.728], [9.581, 0.655, 20.916], [6.084, 0.66, 20.914], [0.29, 5.974, 15.518], [9.454, 1.184, 16.748], [2.652, 4.188, 17.058], [0.822, 9.325, 18.958], [9.583, 5.91, 20.91], [9.58, 8.631, 20.722], [4.331, 6.233, 22.723], [4.076, 5.844, 17.483], [7.83, 10.045, 21.209], [6.082, 2.136, 22.294], [4.201, 1.241, 15.746], [2.482, 2.941, 18.757], [7.572, 2.174, 18.484], [1.381, 0.632, 15.088], [2.582, 2.136, 22.293], [4.276, 9.915, 19.061], [2.58, 5.912, 20.909], [4.575, 7.527, 18.443], [10.221, 3.634, 16.937], [6.043, 8.954, 18.598], [7.832, 0.986, 22.729], [9.583, 7.378, 22.303], [0.832, 8.673, 22.679], [6.083, 7.381, 22.305], [7.801, 5.594, 16.531], [7.827, 8.672, 22.681], [6.182, 9.614, 16.705], [0.78, 7.635, 11.842], [4.633, 9.811, 15.244], [8.054, 9.72, 15.485], [7.107, 2.736, 13.323], [9.719, 6.506, 18.184], [4.918, 6.677, 15.881], [7.349, 8.04, 14.662], [4.637, 3.445, 13.775], [8.071, 7.62, 12.016], [7.497, 7.462, 18.38]]}, "structure_after_r2SCAN": {"cell_angstrom": [10.5, 10.5, 28.0], "elements": "O Si O O O O Si O O O Si O O O Si O O Si O Si O Si O O O Si O Si Si O Si Si O O O O Si O O O O O Si O O O O O Si Si Si Si O O O O O O O O Si O O Si Si Si O O Si O Si O O Hf O Hf Hf Hf Hf O Hf O Hf Hf O O Hf O Hf O Hf O Hf O O Hf O O O Hf O Hf O O O O O O O O O O Hf O O O O O O O O O O O Hf Hf Hf O Hf O O Hf O O O O Hf O Hf O Hf O O O Sc Bi Sc O O O O O Bi O", "tags": "0101000010011010010001010111010000100011110111101101010110111110100100111122112212211212121122221111122122211221212221111222122111121211122221211111111111", "positions_angstrom": [[2.121, 7.28, 5.271], [6.053, 8.51, 9.992], [10.264, 1.556, 8.006], [6.765, 0.035, 14.331], [2.691, 8.242, 7.76], [8.355, 8.876, 6.825], [4.831, 10.38, 6.155], [0.05, 10.174, 6.045], [5.469, 0.788, 12.149], [6.27, 8.581, 8.393], [0.687, 0.964, 6.782], [9.78, 10.21, 14.184], [1.352, 2.108, 9.876], [10.127, 7.461, 5.642], [8.32, 5.441, 17.94], [0.096, 8.623, 8.058], [5.405, 4.219, 6.421], [5.912, 5.413, 10.101], [1.073, 3.748, 7.611], [0.381, 2.865, 8.765], [3.674, 9.359, 5.576], [8.925, 4.707, 10.47], [3.021, 3.514, 5.748], [8.207, 0.554, 12.232], [0.8, 4.905, 5.287], [4.762, 4.604, 12.744], [5.062, 4.486, 11.134], [6.85, 0.989, 13.008], [0.868, 6.426, 5.855], [7.418, 4.878, 9.909], [1.425, 3.586, 6.035], [3.498, 0.993, 8.377], [4.831, 1.484, 5.68], [4.603, 10.494, 7.747], [8.789, 3.64, 11.676], [6.742, 6.724, 6.664], [9.913, 8.779, 6.596], [4.023, 2.496, 7.979], [3.913, 1.114, 9.91], [1.778, 8.462, 13.479], [9.715, 2.552, 13.882], [9.429, 6.183, 10.944], [6.857, 8.356, 6.907], [5.968, 5.541, 13.263], [0.666, 4.926, 12.965], [9.858, 3.916, 9.427], [5.927, 6.969, 10.608], [1.055, 6.288, 7.473], [2.021, 4.048, 13.196], [10.155, 5.645, 14.03], [1.317, 7.613, 8.363], [9.676, 10.443, 12.536], [0.813, 2.128, 5.632], [0.306, 0.936, 11.987], [2.126, 0.716, 7.525], [2.015, 3.271, 14.628], [7.39, 9.035, 10.683], [6.137, 9.443, 5.911], [8.632, 4.901, 13.938], [1.441, 7.454, 9.976], [4.273, 0.216, 11.183], [2.149, 2.916, 12.078], [3.215, 5.155, 12.947], [5.452, 5.758, 7.034], [8.533, 3.377, 13.215], [3.242, 7.932, 6.243], [4.287, 6.706, 6.427], [4.732, 9.264, 10.624], [4.372, 2.923, 6.436], [5.309, 5.519, 8.641], [1.668, 1.553, 11.388], [9.846, 9.003, 11.79], [4.635, 4.156, 19.051], [6.831, 6.013, 14.998], [2.698, 2.792, 20.629], [4.448, 4.207, 21.115], [3.908, 2.653, 15.384], [9.448, 2.133, 18.425], [4.448, 9.454, 21.128], [6.202, 5.319, 20.835], [1.104, 9.042, 15.204], [9.697, 2.789, 20.633], [0.948, 4.204, 21.115], [2.867, 8.096, 18.382], [2.389, 6.167, 17.682], [2.698, 0.067, 20.832], [9.629, 8.078, 18.446], [4.447, 8.08, 22.6], [0.007, 1.672, 15.422], [7.944, 2.831, 22.588], [5.845, 2.531, 18.469], [9.877, 8.596, 16.495], [9.699, 1.538, 22.217], [2.697, 8.041, 20.645], [4.444, 2.835, 22.586], [0.949, 9.452, 21.128], [4.21, 1.494, 18.487], [9.981, 7.135, 13.503], [0.78, 1.216, 18.59], [0.932, 4.833, 17.192], [2.677, 8.658, 16.465], [7.95, 4.204, 21.118], [0.947, 5.639, 22.646], [8.061, 9.247, 18.977], [4.448, 0.396, 22.645], [6.195, 2.794, 20.631], [6.195, 8.042, 20.645], [1.017, 3.907, 19.031], [8.113, 4.132, 18.884], [0.948, 0.394, 22.647], [0.951, 2.833, 22.586], [2.772, 0.376, 11.837], [2.698, 6.786, 22.224], [5.307, 3.449, 16.659], [7.953, 5.638, 22.649], [9.698, 0.061, 20.837], [6.2, 0.067, 20.835], [0.34, 5.612, 15.465], [9.178, 0.833, 16.602], [2.714, 3.576, 17.036], [0.97, 8.74, 18.917], [9.699, 5.317, 20.831], [9.696, 8.038, 20.644], [4.448, 5.64, 22.644], [4.231, 5.248, 17.41], [7.946, 9.452, 21.13], [6.198, 1.542, 22.216], [4.331, 0.814, 15.509], [2.388, 2.302, 18.685], [7.568, 1.578, 18.535], [1.524, 0.443, 15.428], [2.699, 1.543, 22.214], [4.412, 9.299, 19.006], [2.697, 5.319, 20.83], [4.723, 6.928, 18.375], [10.256, 3.165, 16.825], [6.181, 8.358, 18.538], [7.948, 0.393, 22.65], [9.7, 6.785, 22.224], [0.948, 8.08, 22.6], [6.2, 6.788, 22.226], [7.838, 5.099, 16.467], [7.943, 8.079, 22.602], [6.328, 9.312, 16.755], [0.875, 7.596, 11.886], [4.96, 9.406, 15.132], [8.23, 9.636, 15.663], [7.14, 2.562, 13.41], [9.898, 5.996, 18.032], [5.083, 6.123, 15.849], [7.426, 7.839, 14.799], [4.658, 3.267, 13.678], [8.122, 7.587, 12.052], [7.637, 6.837, 18.406]]}, "run_times": ["melt and quench of 2 cells with the learned potential PET-MAD, 64 runs (154 atoms): 2,175 to 4,203 s each on 4 vCPUs (AMD EPYC, Intel Xeon).", "r²SCAN relaxation, 128 runs (154 atoms): 75 to 1,168 s each on 16 vCPUs (AMD EPYC, Intel Xeon).", "HSE06 single point, 4 runs (154 atoms): 345 to 671 s each on 16 vCPUs (AMD EPYC, Intel Xeon)."]}